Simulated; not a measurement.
{"film": "amorphous TiSi₂O₆", "guest": "La", "method": "Plane-wave PAW DFT in our DFT code, at Γ, in fixed periodic cells with one added atom of the guest. Many starts were proposed by a learned potential, and r²SCAN found every structure here, with a cutoff of 330 eV, coarse grids and a held total spin. Energies are single points at those structures, with a free spin and the program's search for lower electronic states, in r²SCAN, r²SCAN+rVV10 and PBEsol at 570 eV, and in HSE06 and DD-PBE0 at 510 eV. (The cutoffs are smooth, and the program's warnings quote their upper ends, 10% higher.) Another method may prefer another site, spin or path than r²SCAN's. DD-PBE0 is PBE0 with 1/ε∞ of exact exchange, here 0.37. A full shell with a wide gap was tested for a magnetic state only in r²SCAN. There is no spin–orbit coupling, and no thermal or zero-point term. A cell's highest filled and lowest empty Kohn–Sham levels are given where they lie at the guest, shifted for its images, which can put them outside the gap.", "cells": "The film is modelled by 5 periodic cells, with no surface, which were chosen from 8 for a low energy and a wide gap. They were quenched from the melt, with springs to keep hot anions from pairing: 3 by the learned potential NEP89, under 1 GPa, at a median of about 10 K/ps and 2 by the learned potential PET-MAD-S 1.6 at a median of about 300 K/ps. The learned potential PET-MAD-S 1.6 then annealed each briefly and kept whichever of 210 or more local disturbances lowered it, and r²SCAN+rVV10 relaxed it to zero stress. This record uses 2 of them.", "check_against_measurements": "We found no measured energy of solution or charge level to check these against. Ten ions' bonds in silica, two silicate glasses and As₂Se₃ were a mean of 3.7% from those in X-ray absorption, and mostly too long, which missed our mark of 3%. The measured ions have compensating charges nearby, which these lack, and six are in a glass of another composition.", "known_errors": "Cells scatter by a median 0.14 eV, and in 10 trials another seed's first search moved the stablest energy by a mean of 0.15 eV (each about 6% of a typical one), and at worst by 0.65 eV. In cells four times as large, 9 energies at charge +1 moved by a mean of 0.02 eV (about 1%), 16 at +2 by 0.10 eV (2%), and 10 at higher charges by 0.25 eV (5%), and at worst by 0.53 eV. About a tenth of charged sites have a potential that is centred away from the guest, and can be further off. VASP's r²SCAN, at the same structures, differed from 21 energies of solution by a mean of 0.04 eV (1.5%). A search twice as hard found a site over 0.1 eV lower for 16 of 81 charges, and ended that much higher for 3. Real films have rarer and deeper sites, and other defects, than a few small cells do, and their density may differ.", "film_alone": {"atoms_in_a_cell": {"O": 72, "Si": 24, "Ti": 12}, "density_g_per_cm3": 2.47, "r²SCAN_permittivity_at_Γ_as_a_median_of_three_cells": {"static": 5.7, "optical": 2.7}, "gap_at_Γ_eV": {"r²SCAN": 3.78, "r²SCAN+rVV10": 3.78, "PBEsol": 3.38, "HSE06": 5.08, "DD-PBE0": 7.1}}, "definitions": "An energy of solution is that of moving one atom from its own crystal (fcc La, relaxed in each semilocal method on a dense mesh), or from the vacuum, to the lowest site found in a cell. Any electrons go to or from the middle of that method's gap. A real contact sets another Fermi level, and each eV higher adds the charge × 1 eV, so a negative energy needn't mean that the metal dissolves. A charge is the whole cell's, and needn't be the guest's oxidation state. Its images are corrected by Kumagai and Oba's scheme. Charges from 0 to +3 were tried. A learned potential relaxed over 100 starts in a cell, in its voids and its bonds, and at each charge r²SCAN relaxed the lowest few and some others. In cell 1 r²SCAN also started from low sites found there for Ru, Au and Ir. In cell 2 r²SCAN also started from low sites found there for Ir and Au. The guest replaces no atom, so a slow reaction with the film could end lower. A charge has values only if r²SCAN leaves no loose electron, hole or spin in the film in at least half of the cells, though the film's own bonds may take up or give a pair of electrons. A level under 0 or over the gap lies in a band. Two of the film's atoms count as bonded up to 0.33 Å over their covalent radii's sum, unless both are Si, Ge, B or P and they share two or more N, O or C neighbours. A bond is listed as broken or made only if their distance also changes by over 0.5 Å, and a metal's contacts with metals, Si or Ge aren't listed.", "stablest_charge_at_mid-gap": {"r²SCAN": "+3", "r²SCAN+rVV10": "+3", "PBEsol": "+3", "HSE06": "+3", "DD-PBE0": "+3"}, "its_mean_energy_of_solution_eV": {"from_its_crystal": {"r²SCAN": -6.19, "r²SCAN+rVV10": -6.37, "PBEsol": -5.46}, "from_the_free_atom": {"r²SCAN": -10.12, "r²SCAN+rVV10": -10.58, "PBEsol": -10.21, "HSE06": -10.15, "DD-PBE0": -10.67}}, "references'_moments_μB": {"the_free_atom": {"r²SCAN": 3.0, "r²SCAN+rVV10": 3.0, "PBEsol": 1.0, "HSE06": 1.0, "DD-PBE0": 1.0}}, "methods_agree_on": {"the_sign_from_its_crystal": true, "the_sign_from_the_free_atom": true}, "by_charge": {"+3": {"mean_from_its_crystal_eV": {"r²SCAN": -6.19, "r²SCAN+rVV10": -6.37, "PBEsol": -5.46}, "mean_from_the_free_atom_eV": {"r²SCAN": -10.12, "r²SCAN+rVV10": -10.58, "PBEsol": -10.21, "HSE06": -10.15, "DD-PBE0": -10.67}, "r²SCAN_lowest_sites": {"cell 1": {"from_its_crystal_eV": -6.25, "charge_correction_in_that_eV": 2.11, "film's_bonds_changed": {"broken": {"Ti–O": 2}, "made": {"Ti–O": 4}}, "neighbours_Å": "O 2.17, O 2.44, O 2.49, O 2.58, O 2.65, O 2.74, O 2.76, O 3.19", "guest's_Bader_charge_e": 2.25, "cell's_moment_μB": 0, "highest_filled_level": {"over_the_film's_valence_edge_eV": -1.65, "share_on_the_guest": 0.03}, "atoms_within_3.6_Å_of_the_guest_xyz": "O -1.82 -1.16 0.19; O 1.73 0.60 1.60; O 1.13 -0.93 -2.01; O 0.45 -1.38 2.13; O -1.91 1.60 -0.89; O 1.29 1.71 -1.72; O 0.56 -2.69 -0.28; O -1.57 -0.13 -2.77; Si 0.66 -2.50 -1.87; Si 1.38 -0.37 3.07; O -1.98 2.41 1.57; Si -2.97 1.84 0.41; Ti 1.67 0.47 -3.08; Ti 0.35 -3.18 1.52; Si -2.09 1.39 -2.53; Si -3.32 -1.11 0.75"}, "cell 2": {"from_its_crystal_eV": -6.13, "charge_correction_in_that_eV": 2.28, "film's_bonds_changed": {"broken": {"Ti–O": 3}, "made": {"Ti–O": 5}}, "neighbours_Å": "O 2.33, O 2.40, O 2.43, O 2.89, O 3.02, O 3.04, O 3.05, O 3.10, O 3.30", "guest's_Bader_charge_e": 2.36, "cell's_moment_μB": 0, "atoms_within_3.6_Å_of_the_guest_xyz": "O -0.06 1.55 -1.74; O -0.35 -1.89 -1.43; O 2.35 -0.62 0.14; O -2.40 0.27 -1.58; O 1.99 1.34 1.84; O -1.06 0.89 2.71; O -0.51 2.79 1.13; O -2.34 -1.03 1.76; O -0.03 -1.40 2.99; Si 3.13 0.44 1.11; Si -1.46 -0.62 3.08"}}}}, "charges_with_no_value": {"0": "In r²SCAN an electron lies in the film, away from the guest, in most or all of the cells.", "+1": "In r²SCAN an electron lies in the film, away from the guest, in most or all of the cells.", "+2": "In r²SCAN an electron lies in the film, away from the guest, in most or all of the cells."}, "doubts": ["Some of these results are doubtful; see the notes after them."], "notes_on_the_results": {"doubts": ["At charge +3 in cell 1, the film ends 0.06 eV lower in r²SCAN once the guest is taken out again, and that gain isn't counted."]}, "run_times": ["the guest's starting places, by geometry alone, 2 runs: 8 to 11 s each on 4 vCPUs (AMD EPYC 9755).", "relaxations with a learned potential, and not DFT, 16 runs (109 atoms): 4 to 26 s each on one shared H100.", "relaxations at each charge, in r²SCAN at the searches' cutoff, in our DFT code, 2 runs (109 atoms): 97 to 116 s each on one H100.", "relaxations at each charge, in r²SCAN at the searches' cutoff, in our DFT code, 3 runs (109 atoms): 3 to 195 s each on 4 vCPUs (AMD EPYC 9755).", "relaxations of the film with the guest taken out, in r²SCAN at the searches' cutoff, in our DFT code, 3 runs (108 atoms): 140 to 365 s each on 4 vCPUs (AMD EPYC 9755).", "single points in r²SCAN, with the search for lower states, in our DFT code, 3 runs (108 atoms): 95 to 206 s each on 8 vCPUs (AMD EPYC 9755).", "single points in r²SCAN, then r²SCAN+rVV10, then PBEsol, with the search for lower states, in our DFT code, 4 runs (108 to 109 atoms): 96 to 196 s each on 8 vCPUs (AMD EPYC, AMD EPYC 9755).", "single points in HSE06, then DD-PBE0, with the search for lower states, in our DFT code, 2 runs (108 atoms): 19 to 23 s each on one H200.", "single points in HSE06, then DD-PBE0, with the search for lower states, in our DFT code, 2 runs (109 atoms): 18 s each on one H100.", "the free atom in r²SCAN, in our DFT code (1 atoms): 119 s on 8 vCPUs (AMD EPYC).", "the free atom in r²SCAN+rVV10, in our DFT code (1 atoms): 150 s on 8 vCPUs (AMD EPYC).", "the free atom in PBEsol, in our DFT code (1 atoms): 238 s on 8 vCPUs (AMD EPYC).", "the free atom in HSE06, in our DFT code (1 atoms): 66 s on 8 vCPUs (AMD EPYC).", "the free atom in DD-PBE0, in our DFT code (1 atoms): 251 s on 8 vCPUs (AMD EPYC 9755).", "the guest's own crystal, relaxed in r²SCAN, in our DFT code (1 atoms): 37 s on 8 vCPUs (AMD EPYC).", "the guest's own crystal, relaxed in r²SCAN+rVV10, in our DFT code (1 atoms): 22 s on 8 vCPUs (AMD EPYC).", "the guest's own crystal, relaxed in PBEsol, in our DFT code (1 atoms): 11 s on 8 vCPUs (AMD EPYC)."]}